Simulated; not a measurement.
{"formula": "Co3Rh2Se8", "space_group": "C2/m", "property": "relaxed structure and formation energy", "method": {"name": "r²SCAN", "program": "dft", "known_error": "On magnetic metals in our tests, it missed measured formation enthalpies by 0.08 eV per atom and volumes by 2% on average. Its competing phases and elements may have used any of our builds. Put on one zero, their energies agreed within 0.13 meV per atom in nine of ten, but about one magnetic run in fifty ended in another state."}, "notes": ["A learned potential took the relaxation's first steps, and DFT finished it. No distortion of lower symmetry was looked for, except any that an order of spins or orbitals brings, so the crystal may be unstable against one.", "The hull is built from a list of measured and predicted phases of these elements, in the same method. Most of those were relaxed by a learned potential and then loosely by DFT, which in a few left the potential's cell as it was.", "In our tests the cohesive energies of 22 transition metals missed by 0.4 eV per atom on average, and a compound carries its elements' errors in proportion.", "The states at the Fermi level are averaged over about 0.1 eV.", "A label such as Co1 counts that element's sites, in the structure's order.", "The formation energy is relative to ferromagnetic fcc Co (lower in r²SCAN than its usual form), fcc Rh and trigonal Se.", "Our list of phases has no other structure of this formula, so none was compared.", "A non-collinear magnetic order, of which none was calculated, may be lower.", "Without a U, r²SCAN can turn an insulating sulfide or selenide with moments into a metal, as r²SCAN did GaV₄S₈ in our tests, though most such metals had no gap in HSE06 either.", "r²SCAN can give a metal moments that are too large, or that the real one lacks, and can choose the wrong order."], "structure": {"cell": {"a": 10.483, "b": 7.272, "c": 8.135, "beta": 129.78}, "sites": [["Co", "2a", 0, 0, 0], ["Co", "4h", 0, 0.2594, 0.5], ["Rh", "4i", 0.2611, 0, 0.007], ["Se", "4i", 0.0347, 0, 0.341], ["Se", "4i", 0.4555, 0, 0.6508], ["Se", "8j", 0.2166, 0.2482, 0.1782]], "relaxed_in": "r²SCAN", "before_relaxation": {"source": "a calculated one, made by putting other elements into a structure from the Materials Project or the Crystallography Open Database and relaxing it with the learned potential PET-OMat", "space_group": "C2/m", "cell": {"a": 10.451, "b": 7.26, "c": 8.054, "beta": 129.39}, "sites": [["Co", "2a", 0, 0, 0], ["Co", "4h", 0, 0.2632, 0.5], ["Rh", "4i", 0.2678, 0, 0.0112], ["Se", "4i", 0.0295, 0, 0.3341], ["Se", "4i", 0.449, 0, 0.6498], ["Se", "8j", 0.2115, 0.2451, 0.1781]]}}, "values": {"formation_energy_eV_per_atom": -0.385, "energy_above_hull_meV_per_atom": 36, "cohesive_energy_eV_per_atom": 3.87, "band_gap_eV": 0.0, "states_at_fermi_level_per_eV_per_atom": 0.32, "unenhanced_sommerfeld_coefficient_mJ_per_K2_per_mol_of_atoms": 0.76, "density_g_per_cm3": 7.07, "volume_Å3_per_atom": 18.33, "magnetic_order": "antiferromagnetic", "kind_of_order_is_decided_in_this_method": true, "net_moment_μB_per_formula_unit": 0.0, "dimensions_of_bonding": 3, "is_polar": false, "nearest_neighbours_Å": {"Co–Se": 2.35, "Rh–Se": 2.45}, "neighbours": {"Co1": "6 Se (4 at 2.51 and 2 at 2.56 Å) and 2 Rh at 2.70 Å [CoSe₆ octahedron, angles 86 to 94°]", "Co2": "6 Se (2 at 2.35, 2 at 2.39 and 2 at 2.44 Å) [CoSe₆ octahedron, angles 79 to 99°]", "Rh": "6 Se at 2.45 to 2.53 Å and 1 Co at 2.70 Å [RhSe₆ octahedron, angles 81 to 100°]", "Se1": "3 Co (2 at 2.44 and 1 at 2.56 Å) and 1 Rh at 2.53 Å", "Se2": "2 Co at 2.35 Å and 1 Rh at 2.45 Å", "Se3": "2 Co at 2.39 and 2.51 Å and 2 Rh at 2.48 and 2.50 Å"}, "shortest_distances_of_other_pairs_Å": {"Co–Co": 3.5, "Rh–Rh": 3.64}, "lowest_mixture_of_other_formulas": [{"formula": "Co3Se4", "space_group": "Fd-3m", "share_of_atoms": 0.538, "formation_energy_eV_per_atom": -0.339, "structure_is_from": "the Materials Project"}, {"formula": "RhSe2", "space_group": "Pnma", "share_of_atoms": 0.462, "formation_energy_eV_per_atom": -0.517, "structure_is_from": "the Materials Project"}], "energy_above_that_mixture_meV_per_atom": 36}, "notes_on_the_results": {"notes": ["Through its 6 Se, Co1 shares faces with 2 Rh, and corners with 8 Co (Co–Se–Co 127 to 130°) and 4 Rh. Through its 6 Se, Co2 shares edges with 2 Co and 4 Rh, and corners with 4 Co (Co–Se–Co 127 to 130°). Through its 6 Se, Rh shares a face with 1 Co, edges with 4 Co and 2 Rh, and corners with 2 Co."]}, "run_times": {"relaxation_and_ground_state": ["The learned potential PET-OMat, first guess at the structure, which DFT may not use (13 atoms): 11 s on 4 vCPUs (Intel Xeon).", "r²SCAN single point, 11 runs: from 11 s (13 atoms, 180 k-points, light settings) to 5.7 min (26 atoms, 90 k-points, spin-polarised, light settings) on 4 vCPUs, summing to 21 min.", "r²SCAN single point, 4 runs (spin-polarised): from 4 s to 5 s (both of those: 26 atoms, 90 k-points, light settings) on one H100 GPU, summing to 17 s.", "r²SCAN single point, 8 runs (spin-polarised): from 12 s (13 atoms, 180 k-points, light settings) to 1.7 min (26 atoms, 90 k-points, light settings) on 16 vCPUs (AMD EPYC), summing to 8.0 min.", "r²SCAN relaxation (13 atoms, 180 k-points, spin-polarised, 6 steps): 72 s on 4 vCPUs (Intel Xeon 6975P-C).", "r²SCAN relaxation (13 atoms, 150 k-points, spin-polarised, 8 steps): 7 s on one H100 GPU.", "r²SCAN relaxation (26 atoms, 180 k-points, spin-polarised, 5 steps): 58 s on 16 vCPUs (AMD EPYC).", "r²SCAN single point (13 atoms, 180 k-points, spin-polarised, light settings): 1.9 min on 4 vCPUs (AMD EPYC 9R45).", "r²SCAN single point (13 atoms, 180 k-points, spin-polarised, light settings): 2.2 min on 16 vCPUs (AMD EPYC).", "r²SCAN single point with band energies (26 atoms, 180 k-points, bands at 154 k-points, spin-polarised): 2.5 min on 16 vCPUs (AMD EPYC).", "Together these used 5.2 vCPU-hours and 24 s of an H100."]}}